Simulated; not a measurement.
{"formula": "TlTa(PO4)2", "space_group": "P-3m1", "property": "electric field gradients and quadrupole couplings", "method": {"name": "r²SCAN", "program": "dft", "known_error": "In our tests on 74 crystals, 83 quadrupole couplings of various elements lay typically 10% from the measured ones, and within 25% four times in five, though small ones can be far off."}, "notes": ["The gradients are for atoms at rest. Vzz is the tensor's principal value of largest size. A coupling is the size of eQVzz/h, for the isotope's tabulated quadrupole moment Q (Stone, IAEA, INDC(NDS)-0833, 2021). A site's number counts its element's sites in the structure's order.", "Spin–orbit coupling is left out, which can move the gradients at and beside Tl and Ta. In our tests it moved some heavy elements' by next to nothing, and Bi's in Bi₂Se₃ by over half.", "We haven't compared a gradient at Tl with measurement, so the known error doesn't cover it.", "The remaining notes are on the crystal's structure and ground state.", "In a wide-gap oxide of Ti, V, Nb, Ta, Mo or W, the gap in r²SCAN is typically 0 to 15% below the measured edge of absorption, by our tests."], "caution": "The crystal's structure or ground state is in some doubt; see the notes after the results.", "values": {"sites": {"Tl": {"Vzz_1e21_V_per_m2": 7.29, "asymmetry": 0.0}, "Ta": {"Vzz_1e21_V_per_m2": 2.2, "asymmetry": 0.0, "isotope": "181Ta", "quadrupole_coupling_size_MHz": 169, "highest_NQR_line_MHz": 36.2}, "P": {"Vzz_1e21_V_per_m2": -5.72, "asymmetry": 0.0}, "O1": {"Vzz_1e21_V_per_m2": 7.1, "asymmetry": 0.0, "Vzz_axis": "along c (towards a neighbouring P)", "isotope": "17O", "quadrupole_coupling_size_MHz": 4.4, "highest_NQR_line_MHz": 1.32}, "O2": {"Vzz_1e21_V_per_m2": 9.88, "asymmetry": 0.02, "Vzz_axis": "towards a neighbouring P", "isotope": "17O", "quadrupole_coupling_size_MHz": 6.12, "highest_NQR_line_MHz": 1.83}}}, "structure": {"cell": {"a": 5.208, "c": 8.229}, "sites": [["Tl", "1a", 0, 0, 0], ["Ta", "1b", 0, 0, 0.5], ["P", "2d", "1/3", "2/3", 0.2859], ["O", "2d", "1/3", "2/3", 0.1063], ["O", "6i", 0.1751, 0.8249, 0.3602]], "relaxed_in": "r²SCAN", "starting_structure": "a calculated one from the Materials Project"}, "ground_state": {"method": "r²SCAN", "program": "dft", "energy_above_hull_meV_per_atom": 8, "magnetic_order": "none"}, "notes_on_the_results": {"notes": ["By Löwdin's projections, O1's p orbital along the axis of Vzz holds 1.56 electrons, and the two across it 1.74 each on average; O2's p orbital along the axis of Vzz holds 1.54 electrons, and the two across it 1.77 each on average. These counts move charge from anions to cations, so they compare only between sites with like neighbours, and to about 0.03 electron. In our tests such counts followed large changes of a gradient, but not always those of about 10%.", "The remaining notes are on the crystal's structure and ground state.", "The crystal lies 8 meV per atom above another structure of this formula, one from OQMD in space group C2/m."]}, "run_times": {"this_property": ["r²SCAN single point with electric field gradients (12 atoms, 240 k-points): 9 s on 4 vCPUs (Intel Xeon).", "r²SCAN single point (12 atoms, 240 k-points): 14 s on 4 vCPUs (Intel Xeon).", "Together these used 92 vCPU-seconds."]}}